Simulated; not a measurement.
{"formula": "Ba3ScRu2O9", "space_group": "P-3m1", "property": "plasma frequency and Fermi velocity", "method": {"name": "r²SCAN", "program": "The DFT code and BoltzTraP2 26.3.1", "known_error": "In our tests on 28 metals, its plasma frequencies missed the measured ones by 13% in the median and were mostly too high, most of all in the magnets Fe and FeSn, at 1.7 and 2.6 times the measured."}, "notes": ["BoltzTraP2 interpolated the bands from 449 irreducible k-points. The sums over the Fermi surface are at 300 K, without spin–orbit coupling. The plasma frequency is Drude's, unscreened. All electrons are taken to have one mean free path λ, which isn't calculated. Correlations that make electrons heavier are left out.", "These are the figures of the magnetic order that is given, and can change much with that order.", "The remaining notes are on the crystal's structure and ground state.", "Without a U, r²SCAN can turn an insulating oxide or halide with moments into a metal.", "r²SCAN can give a metal moments that are too large, or that the real one lacks, and can choose the wrong order."], "caution": "Some of these results are doubtful; see the notes after them.", "values": {"plasma_frequency_eV": 1.77, "rms_fermi_velocity_1e5_m_per_s": 3.08, "resistivity_times_mean_free_path_1e-16_ohm_m2": 48.8, "lowest_plasma_frequency_eV": 0.12, "highest_plasma_frequency_eV": 2.17, "resistivity_times_mean_free_path_along_best_axis_1e-16_ohm_m2": 32.6, "resistivity_times_mean_free_path_along_worst_axis_1e-16_ohm_m2": null}, "structure": {"cell": {"a": 5.727, "c": 7.021}, "sites": [["Ba", "1a", 0, 0, 0], ["Ba", "2d", "1/3", "2/3", 0.3311], ["Sc", "1b", 0, 0, 0.5], ["Ru", "2d", "1/3", "2/3", 0.833], ["O", "3e", 0.5, 0, 0], ["O", "6i", 0.1723, 0.8277, 0.6737]], "relaxed_in": "r²SCAN", "starting_structure": "a calculated one from the Alexandria database"}, "ground_state": {"method": "r²SCAN", "program": "dft", "energy_above_hull_meV_per_atom": 6, "magnetic_order": "antiferromagnetic", "kind_of_order_is_decided_in_this_method": false}, "notes_on_the_results": {"notes": ["The plasma frequency is 2.17 eV in the ab plane and 0.12 along c, with a root mean square of 1.77. On their own k-mesh, these sums have 0.17 states per eV and atom at the Fermi level.", "The resistivity times λ is 32.6 × 10⁻¹⁶ Ω m² in the ab plane and 8900 along c, with a harmonic mean of 48.8. A product of over 999 isn't given as a value, since it is only rough, and the k-mesh's noise can make it far too low.", "A plasma frequency under 0.2 eV may be mostly the k-mesh's noise.", "The remaining notes are on the crystal's structure and ground state.", "The magnetic order is undecided, since the lowest states are too close to rank with confidence.", "The Ru ions lie on a symmetry axis and, by a rough count from the net moment, may have their d level partly filled, and no run started from a Jahn–Teller distortion that alternates from ion to ion. So r²SCAN could have missed a gap that needs such a distortion, or an order of the orbitals or charges.", "The ground state leaves out spin–orbit coupling, which is strong on Ru, and can change or remove the moments, and with them the order and any gap."]}, "run_times": {"this_property": ["r²SCAN single point with band energies, 7 runs (30 atoms, 288 k-points, spin-polarised): from 31 s (bands at 31 k-points) to 2.8 min (bands at 449 k-points) on 16 vCPUs (AMD EPYC), summing to 13 min.", "BoltzTraP2, band interpolation and Boltzmann transport, 4 runs (30 atoms, 6 bands): from 3 s (183 irreducible k-points) to 5 s (449 irreducible k-points) on 4 vCPUs (Intel Xeon), summing to 16 s.", "Together these used 3.5 vCPU-hours."]}}